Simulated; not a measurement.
{"formula": "Nb3SeIBr3Cl3", "space_group": "P3m1", "property": "effective masses", "method": {"name": "r²SCAN+rVV10 without spin–orbit coupling or phonons, as the bare bands' conductivity masses, averaged over each edge's carriers at 300 K", "program": "The DFT code and BoltzTraP2 26.3.1"}, "notes": ["A carrier's mass is the harmonic mean over directions.", "The distance to the next band is the least at one k-point, among the states within 0.1 eV of the edge."], "caution": "Some of these results are doubtful; see the notes after them.", "values": {"electron_mass_mₑ": 3.6, "electron_masses_by_direction_mₑ": {"in the ab plane": 7.0, "along c": 1.8}, "electron_density_of_states_mass_mₑ": 6.2, "effective_density_of_conduction_states_at_300_K_per_cm3": 3.8e+20, "conduction_bottom_at": "M", "distance_to_the_next_conduction_band_eV": 0.66, "hole_mass_mₑ": 7.9, "hole_masses_by_direction_mₑ": {"in the ab plane": 7.7, "along c": 8.6}, "hole_density_of_states_mass_mₑ": 13, "effective_density_of_valence_states_at_300_K_per_cm3": 1.2e+21, "valence_top_at": "M", "distance_to_the_next_valence_band_eV": 0.0}, "structure": {"cell": {"a": 7.133, "c": 6.388}, "sites": [["Nb", "3d", 0.1338, 0.8662, 0], ["Se", "1a", 0, 0, 0.2986], ["I", "1b", "1/3", "2/3", 0.739], ["Br", "3d", 0.502, 0.498, 0.22], ["Cl", "3d", 0.8375, 0.1625, 0.7574]], "relaxed_in": "r²SCAN+rVV10", "starting_structure": "a calculated one from the Open Quantum Materials Database"}, "ground_state": {"method": "r²SCAN+rVV10", "program": "dft", "energy_above_hull_meV_per_atom": 0, "magnetic_order": "none"}, "notes_on_the_results": {"notes": ["The gap of these bands, 0.96 eV, is well under HSE06's with spin–orbit coupling, 1.63, so their edges may be other states than the real ones, or have other shapes.", "The remaining notes are on the crystal's structure and ground state.", "At its size, the gap in r²SCAN+rVV10 is typically 20 to 40% too narrow, by our tests, and can be under half the real one."], "on_the_method": {"known_error": "We have no test on bands as narrow as its electrons' and holes', whose masses depend strongly on the functional, and whose real carriers often hop as small polarons."}}, "run_times": {"this_property": ["r²SCAN+rVV10 single point with band energies, 2 runs (11 atoms, 5×5×5 k-mesh): 23 s (bands at 1 k-point) and 28 s (bands at 27 k-points) on 4 vCPUs (Intel Xeon).", "r²SCAN+rVV10 single point with band energies, 4 runs (11 atoms, 5×5×5 k-mesh): from 9 s (bands at 154 k-points) to 40 s (bands at 320 k-points) on 16 vCPUs, summing to 82 s.", "BoltzTraP2, band interpolation and Boltzmann transport (11 atoms, 3 bands, 263 irreducible k-points): 3 s on 4 vCPUs (AMD EPYC).", "Together these used 25 vCPU-minutes."]}}